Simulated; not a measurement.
{"property": "migration barrier, by several methods", "host": "SnO2", "host_structure": "rutile", "defect": "interstitial Cl", "charge": -1, "unpaired_electrons": 0, "definition": "The highest point of the lowest path that was found on which the guest can travel without end in at least one direction, counted from the defect's lowest form (a form is a relaxed local minimum), at a fixed charge and spin. As for diffusion in equilibrium, the path needn't pass through that form, though a guest that starts there has to get out of it first. The guest may take a host atom's site while that atom stays beside it (within 3.3 Å for the lowest form, unless the path has a lower one, and about 4.7 Å on the way, or 0.3 Å more in the larger cell). It leaves out the energy to form the defect, and any trapping at others. That path is r²SCAN's, for travel along [0 0 1]. A rough first look in r²SCAN tried the charges +1 and −1. This one was taken as the usual ion. It needn't be the stable one at a given Fermi level.", "in_every_method": "The structures are r²SCAN's, in fixed supercells on the host's r²SCAN lattice, and the other methods' values are at those. A method shares the doubts of those that it builds on. There is no zero-point, thermal or spin–orbit term, and the two functionals have no added dispersion term. The values are for supercells with no spin polarisation, and a state with opposite moments on two parts of the defect can be lower. A charged cell has a uniform background, and no correction, which would nearly cancel in a barrier.", "check_against_measurements": "The only measured barriers of interstitials in oxides were of H, Li and He in TiO₂, SnO₂ and In₂O₃. The methods agreed far better with each other than with those. The search can miss a lower form or path, which no later method would mend, and a measured barrier can include trapping or be along a harder direction.", "methods": [{"method": "r²SCAN", "program": "dft", "how": "Plane-wave PAW DFT, on the host's r²SCAN lattice, with the supercell fixed and all atoms free. Forms were relaxed from many starts and joined by climbing-image elastic bands, in r²SCAN at 420 eV, in 72 sites with one mean-value k-point. The search then went on from its low forms and hops in 270 sites with one mean-value k-point. In all it took 57 relaxations and 29 bands in r²SCAN. r²SCAN's barrier is from single points on the deciding structures, at 520 eV with 2×2×2 k-points. Those runs were made earlier, and aren't among the times below.", "known_error": "It missed 5 measured barriers in oxides by 0.42 eV on average (at worst 1.16 too low).", "barrier_eV": 0.2}, {"method": "HSE06", "program": "dft", "how": "r²SCAN's value, plus the change from r²SCAN to HSE06 in self-consistent single points, in 72 sites at 520 eV with one mean-value k-point.", "known_error": "It missed 5 measured barriers in oxides by 0.44 eV on average (at worst 1.17 too low).", "barrier_eV": 0.16}, {"method": "RPA+ on r²SCAN's orbitals", "program": "dft", "how": "r²SCAN's value, plus the change from r²SCAN to exact exchange with random-phase correlation and a local short-range correction, evaluated once on r²SCAN's orbitals. That is for the whole cell of 72 sites at 500 eV, without the cores' correlation, at the one k-point (½, ½, 0).", "known_error": "It missed 5 measured barriers in oxides by 0.47 eV on average (at worst 1.16 too low). Another k-point moved its change by up to 0.24 eV in a test with a small gap, and by 0.03 or less in four others.", "barrier_eV": 0.17, "each_run_with_its_scf": ["12.9 minutes on 32 vCPUs, with 19 GiB", "15.4 minutes on 32 vCPUs, with 19 GiB"]}, {"method": "RPA+ on HSE06's orbitals", "program": "dft", "how": "HSE06's value, plus the change from HSE06 to exact exchange with random-phase correlation and a local short-range correction, evaluated once on HSE06's orbitals. That is for the whole cell of 72 sites at 500 eV, without the cores' correlation, at the one k-point (½, ½, 0).", "known_error": "It missed 5 measured barriers in oxides by 0.47 eV on average (at worst 1.16 too low). Other k-points moved its change by up to 0.05 eV in five hops in Si and Ge.", "barrier_eV": 0.17, "each_run_with_its_scf": ["19.3 minutes on 32 vCPUs, with 28 GiB", "17.8 minutes on 32 vCPUs, with 28 GiB"]}, {"method": "CCSD(T) embedded in RPA+", "program": "dft", "how": "The value in RPA+ on HSE06's orbitals, plus the change when coupled cluster with singles, doubles and perturbative triples replaces it for a region around the defect, in the same cell and at the same k-point. It keeps about 8 to 11 virtual natural orbitals for each occupied one, with an MP2 correction for more. The rest of the crystal stays in RPA+.", "known_error": "It missed 5 measured barriers in oxides by 0.46 eV on average (at worst 1.13 too low). A larger region or more virtual orbitals moved it by up to 0.03 eV in five simple closed-shell hops.", "why_null": "It wasn't run, since a region of whole shells, with all the nearest neighbours of the atoms that change, would have over about 48 occupied orbitals, the limit that was set for these machines' memory.", "barrier_eV": null}], "structures": {"about": "r²SCAN's places in the smaller cell, in Å, of the atoms near the change, at the minimum and then at the saddle, where like atoms are paired by nearness. The saddle needn't lie beside the minimum, so the arrows needn't show a single hop, and an atom's periodic image may be nearer to the guest than the place that is shown.", "unit_cell_ang": [[4.76, 0.0, 0.0], [0.0, 4.76, 0.0], [0.0, 0.0, 3.2]], "supercell_ang": [[9.52, 0.0, 0.0], [0.0, 9.52, 0.0], [4.76, 4.76, 9.601]], "atoms": ["Cl 0.00 0.00 0.00 → 0.26 -0.23 -0.25", "O 1.89 -1.30 -0.91 → 2.38 -1.37 -0.88", "Sn 2.42 -0.04 -2.41 → 2.47 -0.02 -2.39", "Sn 2.42 0.02 0.79 → 2.49 0.00 0.79", "Sn 0.01 -2.42 -0.80 → -0.09 -2.52 -0.80", "Sn 4.72 -2.37 -0.81 → 4.56 -2.26 -0.82", "O 3.97 -1.40 -2.47 → 4.10 -1.28 -2.60", "O -1.89 1.30 -0.90 → -1.76 1.18 -0.83", "O 1.29 1.90 0.90 → 1.15 1.79 0.85", "O 3.90 -1.41 0.83 → 4.04 -1.32 0.95", "O -1.32 -1.88 0.91 → -1.33 -1.82 0.91", "Sn -2.43 -0.01 0.80 → -2.45 -0.04 0.80", "Sn -0.02 2.43 -0.79 → -0.04 2.45 -0.79", "O 3.30 0.94 -0.81 → 3.30 1.03 -0.80", "O 3.31 -3.84 -0.80 → 3.34 -3.89 -0.80", "O 0.86 -3.34 -2.44 → 0.88 -3.31 -2.41", "O 0.93 -3.29 0.82 → 0.91 -3.28 0.80", "O -0.94 -1.44 -2.38 → -1.02 -1.52 -2.40", "O 0.93 1.45 -2.38 → 0.96 1.49 -2.38", "O 1.44 -0.93 2.38 → 1.45 -0.93 2.37", "O -1.45 0.94 2.38 → -1.41 0.90 2.34", "O 1.43 -0.94 -3.99 → 1.44 -0.93 -3.95"]}, "run_times": ["r²SCAN single point, in the DFT code, 2 runs (73 atoms): 8 to 9 s each on 16 vCPUs (AMD EPYC).", "HSE06 single point, in the DFT code, 2 runs (73 atoms): 34 to 38 s each on 16 vCPUs (AMD EPYC).", "RPA+ single point on r²SCAN's orbitals, in the DFT code, 2 runs (73 atoms): 778 to 924 s each on 32 vCPUs (AMD EPYC).", "RPA+ single point on HSE06's orbitals, in the DFT code, 2 runs (73 atoms): 1,072 to 1,160 s each on 32 vCPUs (AMD EPYC)."]}